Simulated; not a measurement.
{"formula": "Mo5Pt3", "space_group": "Cmmm", "property": "plasma frequency and Fermi velocity", "method": {"name": "r²SCAN", "program": "The DFT code and BoltzTraP2 26.3.1", "known_error": "In our tests on 28 metals, its plasma frequencies missed the measured ones by 13% in the median and were mostly too high, most of all in the magnets Fe and FeSn, at 1.7 and 2.6 times the measured."}, "notes": ["BoltzTraP2 interpolated the bands from 1863 irreducible k-points. The sums over the Fermi surface are at 300 K, without spin–orbit coupling. The plasma frequency is Drude's, unscreened. All electrons are taken to have one mean free path λ, which isn't calculated. Correlations that make electrons heavier are left out."], "values": {"plasma_frequency_eV": 4.88, "rms_fermi_velocity_1e5_m_per_s": 4.61, "resistivity_times_mean_free_path_1e-16_ohm_m2": 10.6, "lowest_plasma_frequency_eV": 4.13, "highest_plasma_frequency_eV": 5.32, "resistivity_times_mean_free_path_along_best_axis_1e-16_ohm_m2": 9.21, "resistivity_times_mean_free_path_along_worst_axis_1e-16_ohm_m2": 13.9}, "structure": {"cell": {"a": 7.819, "b": 8.036, "c": 3.889}, "sites": [["Mo", "2a", 0, 0, 0], ["Mo", "4e", 0.25, 0.25, 0], ["Mo", "4j", 0, 0.2491, 0.5], ["Pt", "2b", 0.5, 0, 0], ["Pt", "4h", 0.2539, 0, 0.5]], "relaxed_in": "r²SCAN", "starting_structure": "a calculated one from the Alexandria database"}, "ground_state": {"method": "r²SCAN", "program": "dft", "energy_above_hull_meV_per_atom": 63, "magnetic_order": "none"}, "notes_on_the_results": {"notes": ["The plasma frequency is 5.32 eV along b, 5.10 along c and 4.13 along a, with a root mean square of 4.88. On their own k-mesh, these sums have 0.65 states per eV and atom at the Fermi level.", "The resistivity times λ is 9.21 × 10⁻¹⁶ Ω m² along b, 9.71 along c and 13.9 along a, with a harmonic mean of 10.6."]}, "run_times": {"this_property": ["r²SCAN single point with band energies (8 atoms, 350 k-points, bands at 111 k-points): 19 s on 4 vCPUs (AMD EPYC).", "r²SCAN single point with band energies, 7 runs (8 atoms, 350 k-points): from 10 s (bands at 283 k-points) to 18 s (bands at 932 k-points) on 16 vCPUs (AMD EPYC), summing to 99 s.", "BoltzTraP2, band interpolation and Boltzmann transport, 4 runs (8 atoms, 13 bands): from 8 s (111 irreducible k-points) to 31 s (1,863 irreducible k-points) on 4 vCPUs (AMD EPYC), summing to 63 s.", "Together these used 32 vCPU-minutes."]}}